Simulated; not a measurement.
{"formula": "Ge2SiAs3", "space_group": "C2/m", "property": "band gap under pressure", "method": {"name": "r²SCAN+rVV10, from cells of slightly less and more volume with the shape and atoms relaxed, at 0 K", "program": "dft", "known_error": "In our tests of r²SCAN on nine mostly stiff crystals without moments, the gap's dE/d ln V was on average 1.0 eV from the measured one and its dE/dP 7 meV per GPa, though a soft crystal's error per GPa can be many times that."}, "notes": ["Its molecules, chains or layers are only weakly bound to one another, so the modulus, and any slope per GPa, is rough."], "caution": "The crystal's structure or ground state is in some doubt; see the notes after the results.", "values": {"gap_slope_with_pressure_meV_per_GPa": -238, "gap_slope_with_log_volume_eV": 5.29, "least_direct_gap_slope_with_log_volume_eV": 5.34, "hydrostatic_bulk_modulus_GPa": 22.2}, "structure": {"cell": {"a": 16.155, "b": 3.739, "c": 9.64, "beta": 105.27}, "sites": [["Ge", "4i", 0.1294, 0, 0.4183], ["Ge", "4i", 0.2409, 0, 0.2891], ["Si", "4i", 0.4342, 0, 0.912], ["As", "4i", 0.1491, 0, 0.043], ["As", "4i", 0.1586, 0, 0.6806], ["As", "4i", 0.4659, 0, 0.6813]], "relaxed_in": "r²SCAN+rVV10", "starting_structure": "a calculated one from the Open Quantum Materials Database"}, "ground_state": {"method": "r²SCAN+rVV10", "program": "dft", "energy_above_hull_meV_per_atom": 7, "band_gap_eV": 0.72, "magnetic_order": "none"}, "notes_on_the_results": {"notes": ["With 2% less and more volume (steps of 0.02 in ln V), and the shape and atoms relaxed, the pressure changes by +0.49 and −0.40 GPa, which is a bulk modulus of 22.2 GPa. Each 1% of volume changes a by 0.72%, b by 0.04% and c by 0.48%, and the angles too.", "The r²SCAN+rVV10 gap changes by −106 meV when squeezed and by +106 meV when stretched, so dE/d ln V is 5.29 eV and dE/dP is −238.0 meV per GPa.", "The least direct gap changes by −105 meV when squeezed and by +108 meV when stretched, so its dE/d ln V is 5.34 eV and its dE/dP is −240.2 meV per GPa.", "The remaining notes are on the crystal's structure and ground state.", "Another structure of this formula, one from OQMD in space group C2/m too but with its atoms arranged differently, lies 5 meV per atom below the crystal.", "At its size, the gap in r²SCAN+rVV10 is typically 20 to 40% too narrow, by our tests, and can be under half the real one."]}, "run_times": {"this_property": ["r²SCAN+rVV10 relaxation in a fixed cell, 7 runs (12 atoms, 144 k-points): from 11 s to 29 s (both of those: 3 steps) on 16 vCPUs, summing to 2.4 min.", "r²SCAN+rVV10 single point with band energies, 3 runs (12 atoms, 96 k-points): from 9 s to 17 s (both of those: bands at 39 k-points) on 16 vCPUs (Intel Xeon), summing to 42 s.", "Together these used 49 vCPU-minutes."]}}